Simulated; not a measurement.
{"formula": "InP", "space_group": "P6_3mc", "property": "large polarons", "method": {"name": "r²SCAN+rVV10, by Fröhlich's model and Feynman's solution of it, from the band masses, the Born charges and the vibrations at Γ, with the response to a field in r²SCAN", "program": "dft", "known_error": "In our tests on six simple semiconductors and halides, the electrons' coupling lay within 20% of the value that follows from measurements in five (listed by Devreese, arXiv:cond-mat/0004497) and was half of it in CuCl (whose measured phonon we took from memory), and holes, edges of d or f bands and compounds of Pb, Bi or Po weren't tested."}, "notes": ["Spin–orbit coupling is left out. Where an edge is made of the levels of In, other than s levels, it can change that carrier's mass severalfold, and the other values change with the mass.", "Masses are in electron masses, at the polar phonons' energy from each band edge, and α is the Fröhlich coupling. The model leaves out short-range forces, which can trap a carrier whatever its α.", "The remaining notes are on the crystal's structure and ground state.", "The gap in r²SCAN+rVV10 is typically 20 to 30% too narrow, by our tests."], "caution": "Some of these results are doubtful; see the notes after them.", "structure": {"cell": {"a": 4.154, "c": 6.821}, "sites": [["In", "2b", "1/3", "2/3", 0], ["P", "2b", "1/3", "2/3", 0.3744]], "relaxed_in": "r²SCAN+rVV10", "starting_structure": "a calculated one from the Open Quantum Materials Database"}, "values": {"electron_frohlich_coupling": 0.128, "electron_polaron_binding_meV": 5.4, "electron_polaron_mass_m_e": 0.09, "hole_frohlich_coupling": 0.316, "hole_polaron_binding_meV": 13, "hole_polaron_mass_m_e": 0.73, "mean_longitudinal_polar_phonon_meV": 42}, "ground_state": {"method": "r²SCAN+rVV10", "program": "dft", "energy_above_hull_meV_per_atom": 0, "magnetic_order": "none"}, "notes_on_the_results": {"notes": ["ε∞ is 9.27 and ε₀ is 12.0, and 1/ε∞ − 1/ε₀, as a mean over directions, is 0.0246. The longitudinal polar modes that screen most lie at about 42 meV.", "Electrons, at Γ: the conductivity mass is 0.088, and α uses ⟨√m⟩² = 0.085. Summed over the polar modes, α is 0.13, and with a mean phonon of 42 meV the length √(ħ/2mω) is 32.6 Å. The polaron is bound by 5.4 meV, and its mass is 0.090.", "Holes, at Γ: the conductivity mass is 0.69, and α uses ⟨√m⟩² = 0.51, over 2 bands. Summed over the polar modes, α is 0.32, and with a mean phonon of 42 meV the length √(ħ/2mω) is 13.2 Å. The polaron is bound by 13.5 meV, and its mass is 0.73. With the band's anisotropy, the coupling adds to the polaron's mass, to first order, as α = 0.36 would in a round band. By direction and band, the masses run from about 0.079 to 1.0 or more, so one mass stands for them only roughly.", "Each band within 0.12 eV of an edge is calculated out to 0.4 Å⁻¹ from it, and interpolated smoothly between the calculated directions. The conductivity mass is from the carriers' mean squared speed in those bands, by Boltzmann's weights. Their kT is set to two fifths of the phonons' energy, so that a parabolic band's current would be carried at that energy.", "For the coupling and the range of masses, a band is taken as a parabola in each direction, which understates α and the polaron's mass where it flattens further out. Where it doesn't reach the phonons' energy, the parabola is fitted where it comes nearest to that, and is rough. In the coupling, a split-off band counts by its Boltzmann factor at 300 K, or is left out if it's over 0.04 eV away and flat in some direction. A polaron's mass is the conductivity mass times the factor that Feynman's whole solution gives for the ellipsoid that best fits its band.", "With so narrow a calculated gap, ε∞ and a light band's mass can be far off, and the polarons' values with them."]}, "run_times": {"this_property": ["r²SCAN+rVV10 finite-difference Γ-point phonons with their ground state (4 atoms, 320 k-points): 39 s on 16 vCPUs (AMD EPYC).", "r²SCAN DFPT permittivity and Born charges with their ground state (4 atoms, 320 k-points, 2,560-point k-mesh for the field's response in a reduced basis): 1.7 min on 4 vCPUs (AMD EPYC).", "r²SCAN+rVV10 single point with band energies (4 atoms, 144 k-points, bands at 42 k-points): 6 s on 4 vCPUs (AMD EPYC).", "Together these used 17 vCPU-minutes."]}}